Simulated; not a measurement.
{"formula": "LiBaF3", "space_group": "Pm-3m", "property": "infrared spectrum", "method": {"name": "r²SCAN, from the harmonic vibrations at Γ and the Born charges", "program": "dft", "known_error": "In our tests of r²SCAN on 200 measured infrared and Raman lines of 41 crystals, half of the frequencies were within 1.6% and nine in ten within 7%, soft ones worst, but no intensity was compared with a measurement."}, "notes": ["By symmetry, the optical modes are 3T1u, seen in infrared spectra alone; and T2u, seen in neither.", "Only a few kinds of bond are examined in naming a mode's motion, so it may also stretch others.", "The lines are at their harmonic, transverse frequencies. Stability away from Γ wasn't calculated. Intensities are areas, averaged over directions and for a mole of the formula as it's written. A relative one has the largest as 100, and is null where symmetry forbids the line. Only the main shares of the kinetic energy are given.", "The remaining notes are on the crystal's structure and ground state.", "The gap of a halide in r²SCAN is typically 25 to 35% too narrow, by our tests."], "caution": "Some of these results are doubtful; see the notes after them.", "values": {"infrared_active_lines": 3, "strongest_line_cm-1": 379, "its_intensity_km_per_mol": 681, "total_intensity_km_per_mol": 1366, "highest_polar_longitudinal_frequency_cm-1": 501, "lines": [{"frequency_cm-1": 138, "symmetry": "T1u", "relative_intensity": 97, "raman_active": false, "kinetic_energy": "F 66%, Ba 31%"}, {"frequency_cm-1": 195, "symmetry": "T2u", "relative_intensity": null, "raman_active": false, "kinetic_energy": "F 100%"}, {"frequency_cm-1": 324, "symmetry": "T1u", "relative_intensity": 4, "raman_active": false, "kinetic_energy": "F 99%"}, {"frequency_cm-1": 379, "symmetry": "T1u", "relative_intensity": 100, "raman_active": false, "kinetic_energy": "Li 94%", "motion": "stretches Li–F"}]}, "structure": {"cell": {"a": 3.982}, "sites": [["Li", "1a", 0, 0, 0], ["Ba", "1b", 0.5, 0.5, 0.5], ["F", "3d", 0.5, 0, 0]], "relaxed_in": "r²SCAN", "starting_structure": "a calculated one from the Materials Project"}, "ground_state": {"method": "r²SCAN", "program": "dft", "energy_above_hull_meV_per_atom": 0, "magnetic_order": "none"}, "notes_on_the_results": {"notes": ["The second strongest line, at 138 cm⁻¹, is 97% as strong as the strongest, so a small error could make them change places.", "The Born charges, as means over directions and each element's atoms, are 1.05 for Li, 2.73 for Ba and −1.26 for F. A flat surface's strongest phonon polariton, at which the permittivity is −1, lies at 464 cm⁻¹."]}, "run_times": {"this_property": ["r²SCAN DFPT Γ-point phonons, permittivity and Born charges with their ground state (5 atoms, 128 k-points, further k-points of its own for the field's response): 8 s on 4 vCPUs (AMD EPYC)."]}}